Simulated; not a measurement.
{"formula": "Rb2BaCeS4", "space_group": "Imma", "property": "effective masses", "method": {"name": "r²SCAN+rVV10 without spin–orbit coupling or phonons, as the bare bands' conductivity masses, averaged over each edge's carriers at 300 K", "program": "The DFT code and BoltzTraP2 26.3.1"}, "notes": ["A carrier's mass is the harmonic mean over directions.", "The distance to the next band is the least at one k-point, among the states within 0.1 eV of the edge.", "Values are capped at 50 mₑ. A heavier mass is only rough, and the interpolation's noise can make it far too light.", "Coordinates of k are in the reciprocal axes of the conventional cell.", "The remaining notes are on the crystal's structure and ground state.", "r²SCAN leaves the 4f electron of trivalent Ce at the Fermi level, which can make an insulator a metal. A partly filled 4f shell has several states in r²SCAN, and a calculation can end in one that is up to 0.1 eV per atom above the lowest."], "caution": "Some of these results are doubtful; see the notes after them.", "values": {"electron_mass_mₑ": 23, "electron_masses_by_direction_mₑ": {"along a": 8.0, "along b": "over 50", "along c": "over 50"}, "electron_density_of_states_mass_mₑ": 24, "effective_density_of_conduction_states_at_300_K_per_cm3": 2.9e+21, "conduction_bottom_at": "zone-boundary point k = (0, 0.5, 0.5)", "distance_to_the_next_conduction_band_eV": 0.0, "hole_mass_mₑ": 1.2, "hole_masses_by_direction_mₑ": {"along b": 1.1, "along c": 1.2, "along a": 1.3}, "hole_density_of_states_mass_mₑ": 1.1, "effective_density_of_valence_states_at_300_K_per_cm3": 3e+19, "valence_top_at": "zone-boundary point k = (0, 0, 1)", "distance_to_the_next_valence_band_eV": 0.04}, "structure": {"cell": {"a": 8.61, "b": 9.129, "c": 12.58}, "sites": [["Rb", "4a", 0, 0, 0], ["Rb", "4c", 0.25, 0.25, 0.25], ["Ba", "4b", 0, 0, 0.5], ["Ce", "4d", 0.25, 0.25, 0.75], ["S", "8h", 0, 0.0487, 0.746], ["S", "8i", 0.2394, 0.25, 0.5355]], "relaxed_in": "r²SCAN+rVV10", "starting_structure": "a calculated one from the Alexandria database"}, "ground_state": {"method": "r²SCAN+rVV10", "program": "dft", "energy_above_hull_meV_per_atom": 25, "magnetic_order": "none"}, "notes_on_the_results": {"notes": ["Electrons, whose edge lies at the zone-boundary point k = (0, 0.5, 0.5): 8.03 mₑ along a, 300 along b and 2300 along c, with a harmonic mean of 23.4. Their density-of-states mass, with all bands and valleys, is 23.8 mₑ. At the edge's own wavevector, the next band lies 0.02 eV higher. Among the states within 0.1 eV of the edge, that vertical distance falls to zero.", "The gap of these bands, 1.07 eV, is well under HSE06's with spin–orbit coupling, 1.87, so their edges may be other states than the real ones, or have other shapes.", "The conduction band may be cerium's 4f, which r²SCAN misplaces.", "The remaining notes are on the crystal's structure and ground state.", "At its size, the gap in r²SCAN+rVV10 is typically 20 to 40% too narrow, by our tests, and can be under half the real one.", "Its Ce comes out tetravalent, with no moment, which is doubtful in a compound without N, O, F or Cl: in our tests Ce was trivalent in all 30 such compounds that had a gap and a measured structure, though most of their formulas ask for that. So the real crystal, if it exists, may have moments on Ce, and then a narrower gap or none, whatever the method's usual error."], "on_the_method": {"known_error": "We have no test on bands as narrow as its electrons', whose masses depend strongly on the functional, and whose real carriers often hop as small polarons."}}, "run_times": {"this_property": ["r²SCAN+rVV10 single point with band energies, 5 runs (16 atoms, 3×3×3 k-mesh): from 5 s (bands at 27 k-points) to 49 s (bands at 320 k-points) on 16 vCPUs, summing to 2.2 min.", "r²SCAN+rVV10 single point with band energies (16 atoms, 3×3×3 k-mesh, bands at 1 k-point): 9 s on 4 vCPUs (AMD EPYC).", "BoltzTraP2, band interpolation and Boltzmann transport (16 atoms, 21 bands, 364 irreducible k-points): 11 s on 4 vCPUs (Intel Xeon).", "Together these used 37 vCPU-minutes."]}}